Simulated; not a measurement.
{"formula": "CuMn3Fe8O16", "space_group": "R3m", "property": "electric field gradients and quadrupole couplings", "method": {"name": "r²SCAN+U (U = 1.7 eV on Mn and 2.5 eV on Fe)", "program": "dft", "known_error": "In our tests on 74 crystals, none a known magnet or with a U, 83 quadrupole couplings lay typically 10% from the measured ones, but small ones can be far off, and in four salts with nearly degenerate d orbitals Fe's Mössbauer splittings were mostly 1.6 to 3 times too large."}, "notes": ["The gradients are for atoms at rest. Vzz is the tensor's principal value of largest size. A coupling is the size of eQVzz/h, for the isotope's tabulated quadrupole moment Q (Stone, IAEA, INDC(NDS)-0833, 2021). A site's number counts its element's sites in the structure's order.", "The gradients are those of the magnetic state, whose order, uneven filling of the orbitals or slight distortion can give a site a gradient or an asymmetry that the structure's symmetry forbids. Where it makes a site's atoms differ, the largest is given. An NQR line leaves out the hyperfine field of that order, which would split it.", "The remaining notes are on the crystal's structure and ground state.", "r²SCAN binds monovalent Cu in oxides too weakly against divalent Cu and the metal, by about 0.1 eV for each Cu atom in our test against measurement. So it makes Cu₂O unstable against CuO and Cu, though the real one is stable.", "r²SCAN+U can choose the wrong magnetic order, or give one to a crystal that really has none."], "caution": "The crystal's structure or ground state is in some doubt; see the notes after the results.", "values": {"sites": {"Cu": {"Vzz_1e21_V_per_m2": -6.52, "asymmetry": 0.0, "Vzz_axis": "along c (towards a neighbouring O)", "isotope": "63Cu", "quadrupole_coupling_size_MHz": 34.7, "highest_NQR_line_MHz": 17.3}, "Mn1": {"Vzz_1e21_V_per_m2": 0.0}, "Mn2": {"Vzz_1e21_V_per_m2": 0.11, "asymmetry": 0.0, "isotope": "55Mn", "quadrupole_coupling_size_MHz": 0.866, "highest_NQR_line_MHz": 0.26}, "Mn3": {"Vzz_1e21_V_per_m2": -0.08, "asymmetry": 0.0, "isotope": "55Mn", "quadrupole_coupling_size_MHz": 0.635, "highest_NQR_line_MHz": 0.19}, "Fe1": {"Vzz_1e21_V_per_m2": -1.87, "asymmetry": 0.0}, "Fe2": {"Vzz_1e21_V_per_m2": -2.55, "asymmetry": 0.0}, "Fe3": {"Vzz_1e21_V_per_m2": -2.31, "asymmetry": 0.08}, "Fe4": {"Vzz_1e21_V_per_m2": -2.22, "asymmetry": 0.24}, "O1": {"Vzz_1e21_V_per_m2": 0.88, "asymmetry": 0.0, "isotope": "17O", "quadrupole_coupling_size_MHz": 0.543, "highest_NQR_line_MHz": 0.163}, "O2": {"Vzz_1e21_V_per_m2": 0.94, "asymmetry": 0.0, "isotope": "17O", "quadrupole_coupling_size_MHz": 0.581, "highest_NQR_line_MHz": 0.174}, "O3": {"Vzz_1e21_V_per_m2": 0.85, "asymmetry": 0.0, "isotope": "17O", "quadrupole_coupling_size_MHz": 0.527, "highest_NQR_line_MHz": 0.158}, "O4": {"Vzz_1e21_V_per_m2": 0.85, "asymmetry": 0.0, "isotope": "17O", "quadrupole_coupling_size_MHz": 0.524, "highest_NQR_line_MHz": 0.157}, "O5": {"Vzz_1e21_V_per_m2": 0.93, "asymmetry": 0.23, "isotope": "17O", "quadrupole_coupling_size_MHz": 0.573, "highest_NQR_line_MHz": 0.17}, "O6": {"Vzz_1e21_V_per_m2": 0.83, "asymmetry": 0.16, "isotope": "17O", "quadrupole_coupling_size_MHz": 0.516, "highest_NQR_line_MHz": 0.154}, "O7": {"Vzz_1e21_V_per_m2": 4.53, "asymmetry": 0.19, "isotope": "17O", "quadrupole_coupling_size_MHz": 2.8, "highest_NQR_line_MHz": 0.835}, "O8": {"Vzz_1e21_V_per_m2": 0.85, "asymmetry": 0.23, "isotope": "17O", "quadrupole_coupling_size_MHz": 0.526, "highest_NQR_line_MHz": 0.156}}}, "structure": {"cell": {"a": 6.008, "c": 29.526}, "sites": [["Cu", "3a", 0, 0, 0.0005], ["Mn", "3a", 0, 0, 0.125], ["Mn", "3a", 0, 0, 0.4997], ["Mn", "3a", 0, 0, 0.6254], ["Fe", "3a", 0, 0, 0.3124], ["Fe", "3a", 0, 0, 0.8128], ["Fe", "9b", 0.1663, 0.8337, 0.8963], ["Fe", "9b", 0.1672, 0.8328, 0.3956], ["O", "3a", 0, 0, 0.1933], ["O", "3a", 0, 0, 0.4315], ["O", "3a", 0, 0, 0.6932], ["O", "3a", 0, 0, 0.9325], ["O", "9b", 0.1517, 0.8483, 0.2692], ["O", "9b", 0.1516, 0.8484, 0.7689], ["O", "9b", 0.1795, 0.8205, 0.0222], ["O", "9b", 0.1814, 0.8186, 0.5229]], "relaxed_in": "r²SCAN+U (U = 1.7 eV on Mn and 2.5 eV on Fe)", "starting_structure": "a calculated one from the Materials Project"}, "ground_state": {"method": "r²SCAN+U", "program": "dft", "energy_above_hull_meV_per_atom": 31, "magnetic_order": "ferrimagnetic"}, "notes_on_the_results": {"notes": ["By Löwdin's projections, Cu's d orbitals hold 9.34 electrons, and dxy + dx²−y² − (dxz + dyz)/2 − dz² is −0.15, with z along the axis of Vzz. These counts move charge from anions to cations, so they compare only between sites with like neighbours, and to about 0.03 electron. A positive imbalance makes Vzz more positive, but uneven p orbitals, which aren't counted, often outweigh it.", "At Mn1, Vzz is under 0.005 in size, and is counted as zero.", "At Mn2, Mn3, Fe1, Fe2, Fe3, Fe4, O1, O2, O3, O4, O5, O6, O7 and O8, a coarser mesh of k-points may change the gradient by up to a quarter, or by 0.04 × 10²¹ V/m² where it is small.", "The remaining notes are on the crystal's structure and ground state.", "The electrons with a U may settle in several states, and this is the lowest that a search found in this cell.", "The ground state's Fermi level lies about 0.2 eV below a gap of about 0.8 eV, with 1 hole between them for every 28 atoms.", "The crystal comes out as a metal with its U, which suits insulators: a U favours moments, and an order of charges or orbitals that would open a gap can be missed."]}, "run_times": {"this_property": ["r²SCAN+U single point with electric field gradients, 2 runs (28 atoms, spin-polarised): 86 s (196 k-points) and 2.2 min (392 k-points) on 16 vCPUs (AMD EPYC).", "r²SCAN+U single point (28 atoms, 256 k-points, spin-polarised): 2.0 min on 16 vCPUs (AMD EPYC).", "Together these used 90 vCPU-minutes."]}}